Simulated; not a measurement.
{"formula": "C14H15Cl2HgN3", "space_group": "P-1", "property": "band gap", "method": {"name": "HSE06, without phonons or spin–orbit coupling, but for the values that name the coupling", "program": "dft", "known_error": ""}, "notes": ["HSE06's band edges were sought on its k-mesh, at points where the ground state's bands lie at or near their edges, and where its own levels pointed to a narrower gap. So a place that symmetry doesn't fix is usually taken from those bands, and is only rough.", "The change that spin–orbit coupling makes to the gap is from HSE06 made self-consistent with it.", "Coordinates of k are in the reciprocal axes of the conventional cell."], "structure": {"cell": {"a": 8.537, "b": 8.915, "c": 10.137, "alpha": 74.15, "beta": 80.11, "gamma": 81.14}, "sites": [["N", "2i", 0.0855, 0.1993, 0.4102], ["N", "2i", 0.2388, 0.012, 0.5485], ["N", "2i", 0.3855, 0.3526, 0.9344], ["H", "2i", 0.0211, 0.7476, 0.9029], ["H", "2i", 0.0548, 0.622, 0.7036], ["H", "2i", 0.1465, -0.0055, 0.1171], ["H", "2i", 0.1501, 0.4502, 0.9893], ["H", "2i", 0.2396, 0.5256, 0.8172], ["H", "2i", 0.275, 0.8716, 0.3283], ["H", "2i", 0.2642, 0.9933, 0.809], ["H", "2i", 0.2977, 0.5808, 0.955], ["H", "2i", 0.2968, 0.4452, 0.1691], ["H", "2i", 0.4052, 0.8359, 0.4895], ["H", "2i", 0.3836, 0.8855, 0.0229], ["H", "2i", 0.389, 0.3686, 0.7253], ["H", "2i", 0.4179, 0.3374, 0.3792], ["H", "2i", 0.4199, 0.6761, 0.2193], ["H", "2i", 0.4462, 0.1773, 0.8244], ["Hg", "2i", 0.0538, 0.2879, 0.5931], ["C", "2i", 0.0173, 0.267, 0.2964], ["C", "2i", 0.0374, 0.1975, 0.1876], ["C", "2i", 0.1323, 0.0539, 0.1992], ["C", "2i", 0.1805, 0.0613, 0.4241], ["C", "2i", 0.2041, 0.985, 0.3169], ["C", "2i", 0.2613, 0.4846, 0.9242], ["C", "2i", 0.3512, 0.8951, 0.5707], ["C", "2i", 0.3606, 0.8978, 0.8147], ["C", "2i", 0.3923, 0.3496, 0.1721], ["C", "2i", 0.4146, 0.8367, 0.6981], ["C", "2i", 0.4274, 0.8371, 0.9348], ["C", "2i", 0.4474, 0.2897, 0.0541], ["C", "2i", 0.4543, 0.3021, 0.8099], ["C", "2i", 0.4607, 0.2878, 0.2911], ["Cl", "2i", -0.0003, 0.2855, 0.8306], ["Cl", "2i", 0.2299, 0.5353, 0.4947]], "relaxed_in": "r²SCAN+rVV10", "starting_structure": "a measured one from the Crystallography Open Database"}, "values": {"band_gap_eV": 2.48, "gap_type": "indirect", "valence_top_at": "zone-boundary point k = (0, 0, 0.5)", "conduction_bottom_at": "Γ", "least_direct_gap_eV": 2.52, "least_direct_gap_at": "near k = (0.07, 0, 0.28)", "band_gap_with_spin_orbit_eV": 2.48, "least_direct_gap_with_spin_orbit_eV": 2.52}, "ground_state": {"method": "r²SCAN+rVV10", "program": "dft", "energy_above_hull_meV_per_atom": 218, "band_gap_eV": 1.9, "band_gap_with_spin_orbit_eV": 1.9, "magnetic_order": "none"}, "notes_on_the_results": {"notes": ["The remaining notes are on the crystal's structure and ground state.", "Its volume ends 6% smaller than in the measured structure from which it began. The calculation leaves out thermal and zero-point expansion."]}, "run_times": {"this_property": ["HSE06 single point with band energies, 2 runs (70 atoms): 38 s (8 k-points, bands at 2 k-points) and 51 s (12 k-points, bands at 7 k-points) on 32 vCPUs (Intel Xeon).", "HSE06+SOC single point with band energies (70 atoms, 8 k-points, bands at 2 k-points): 4.2 min on 32 vCPUs (Intel Xeon).", "Together these used 3.0 vCPU-hours."]}}